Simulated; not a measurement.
{"formula": "HfNb2Be9", "space_group": "R-3m", "property": "optical response and colour of a metal", "method": {"name": "r²SCAN", "program": "dft", "known_error": "In our tests on 21 metals, its reflectance near 633 nm missed the measured one by 4 percentage points in the median, but by 19 to 28 in copper, TiN and AuAl₂, and in an earlier test by 38 in VN."}, "notes": ["The spectrum is that of independent particles, without local fields or spin–orbit coupling. The free electrons' damping isn't calculated, but taken as 0.1 eV. The transitions between bands are smeared by 0.1 eV, and their lifetimes, which would smooth peaks and dips, are left out.", "A reflectance is a flat surface's at normal incidence, and the colour is that of its mirror reflection in daylight. They and ε are means over polarisations. The film is free-standing and has that mean ε, and the sunlight is AM1.5G. The sphere is far smaller than the wavelength, and a value for a range is a mean over photon energy. The dip is the lowest clear local minimum from 390 to 750 nm, and its place is only rough.", "The lowest plasmon is taken as the first energy at which ε₁ rises through zero with an ε₂ under 2, or under 5 if that zero is sharp. The strongest peak of energy loss can lie far higher. Over 8 eV ε₁ often grazes zero, so the plasmon can be many eV wide, and another zero could have counted. Its energy hasn't been tested against measurement."], "values": {"unscreened_plasma_energy_of_free_electrons_eV": 3.24, "least_unscreened_plasma_energy_over_polarisations_eV": 2.85, "polarisation_of_plasmon_and_onset": "across c", "lowest_plasmon_eV": 19.1, "interband_onset_eV": null, "reflectance_percent": {"450 nm": 51, "550 nm": 52, "633 nm": 55, "650 nm": 56}, "permittivity_at_633_nm": {"ε1": -1.5, "ε2": 19}, "dip_in_reflectance": {"wavelength_nm": 480, "reflectance_percent": 48}, "interband_ε2": {"0.5 eV": 81, "0.75 eV": 48, "1 eV": 40, "1.25 eV": 35, "1.5 eV": 29, "2 eV": 19, "3 eV": 18, "5 eV": 7.7}, "plasmonic_quality_−ε1/ε2_at_633_nm": 0.08, "colour_CIELAB": {"L*": 77, "a*": 2, "b*": 2, "C*": 3}, "sunlight_absorbed_by_an_opaque_piece_percent": 41, "daylight_through_a_10_nm_film_percent": 25, "width_of_hyperbolic_range_eV": 0.0, "absorption_of_a_small_sphere_in_water_um2_per_um3": {"400 to 700 nm": 14, "700 to 1350 nm": 4.7}, "mean_interband_ε2_from_800_to_2500_nm": 44}, "structure": {"cell": {"a": 4.595, "c": 21.372}, "sites": [["Hf", "3a", 0, 0, 0], ["Nb", "6c", 0, 0, 0.1424], ["Be", "3b", 0, 0, 0.5], ["Be", "6c", 0, 0, 0.335], ["Be", "18h", 0.1636, 0.8364, 0.2509]], "relaxed_in": "r²SCAN", "starting_structure": "a calculated one from the Open Quantum Materials Database"}, "ground_state": {"method": "r²SCAN", "program": "dft", "energy_above_hull_meV_per_atom": 0, "magnetic_order": "none"}, "notes_on_the_results": {"notes": ["The free electrons' plasma energy is 3.24 eV (3.4 across c and 2.9 along c). The plasmon is given for light polarised across c, where the crystal conducts best. That polarisation's ε₁ first rises through zero at 1.95 eV, but with an ε₂ of 19 that is too damped to count as a plasmon. The lowest zero that is sharp, or has little loss, is the plasmon at 19.10 eV.", "For light polarised across c, the ε₂ of the transitions between bands is already over 1 at 0.3 eV, the lowest energy that is looked at, so no onset is given. A clear window, in which it stays under 1 just above the plasmon, is looked for only where the plasmon lies under 5 eV.", "At 633 nm, by axis, ε is 0.14 + 19i across c and −4.7 + 21i along c. Depending on the polarisation, it reflects 52% across c and 59% along c, a contrast of 6 points by the unrounded values.", "The absorption of a small sphere of it in water has no strong, clear peak between 0.5 and 5 eV, but rises to 69 μm² per μm³ by 5 eV. The sphere's plasmon needs ε₁ near −3.5 and a small ε₂.", "From 0.31 eV to 1.12 eV, ε₁ is negative for one polarisation and positive for another, and that is the widest of several such stretches. But to count as hyperbolic it has to be larger in size than ε₂ in both, and no such range is 0.05 eV wide. Within that stretch it comes nearest at 0.44 eV, where ε is −38 + 102i across c and 18 + 93i along c."]}, "run_times": {"this_property": ["r²SCAN single point with independent-particle optics (12 atoms, 500 k-points, 95 bands, k·p interpolation between the k-points): 71 s on 4 vCPUs (Intel Xeon)."]}}